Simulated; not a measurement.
{"formula": "GeTe", "space_group": "Pmmn", "property": "electronic permittivity and Born charges", "method": {"name": "HSE06 perturbation theory, with the ions held, on the structure from r²SCAN+rVV10", "program": "dft", "known_error": "In our tests of HSE06 on 19 crystals without moments, the electronic permittivity was typically 2% from the measured one, and at worst 35% too low."}, "notes": ["The indices and the reflectance, at normal incidence, hold well below the gap and above the vibrations, and the polarisability is by Clausius and Mossotti's relation. A single permittivity is a mean over directions, and the single index and the reflectance follow from the mean electronic permittivity. The principal indices are listed lowest first, and the birefringence is their spread.", "Tensors have x along a and y in the plane of a and b, and a Born tensor is that of the atom at its site's listed position, with a row for each direction of the field.", "The values leave out spin–orbit coupling."], "caution": "Some of these results are doubtful; see the notes after them.", "structure": {"origin_choice": 2, "cell": {"a": 4.188, "b": 5.954, "c": 4.285}, "sites": [["Ge", "2a", 0.25, 0.25, 0.1928], ["Te", "2b", 0.25, 0.75, 0.2515]], "relaxed_in": "r²SCAN+rVV10", "starting_structure": "a calculated one from the Alexandria database"}, "values": {"electronic_permittivity": 47.4, "refractive_index": 6.88, "principal_refractive_indices": [5.946, 6.725, 7.844], "birefringence": 1.899, "reflectance_below_the_gap": 0.557, "electronic_polarisability_Å3_per_formula_unit": 12.0, "electronic_permittivity_tensor": [[45.2, 0, 0], [0, 61.5, 0], [0, 0, 35.4]], "born_charges_e": [{"site": "Ge", "mean": 7.3, "tensor": [[7.28, 0, 0], [0, 9.45, 0], [0, 0, 5.19]]}, {"site": "Te", "mean": -7.3, "tensor": [[-7.28, 0, 0], [0, -9.45, 0], [0, 0, -5.19]]}]}, "measured": ["Measured on GeTe (R3m): electronic permittivity 36 (295 K).", "Measured on GeTe (R3m): refractive index 6 (polycrystal, 298 K, zero-frequency limit, electronic part only)."], "ground_state": {"method": "r²SCAN+rVV10", "program": "dft", "energy_above_hull_meV_per_atom": 46, "magnetic_order": "none"}, "notes_on_the_results": {"notes": ["The DFT code puts the error of ε∞ from its k-points at 2.3, or 4.9% of its mean, which is within the 5% that we allow.", "Where the gap without exact exchange is narrow or closed, as it is here, HSE06's electronic permittivity can be far off.", "The structure's stability wasn't tested in HSE06. In r²SCAN+rVV10 a vibration at Γ is imaginary, at 97i cm⁻¹.", "The remaining notes are on the crystal's structure and ground state.", "The crystal lies 46 meV per atom above another structure of this formula, one from Alexandria in space group R-3m, whose strongest bonds, judged by their lengths, form layers.", "Another structure of this formula, one from the Materials Project in space group R3m, lies 21 meV per atom below the crystal.", "In r²SCAN+rVV10, a gap as narrow as this crystal's is often half the real one, or less."]}, "run_times": {"this_property": ["HSE06 single point (4 atoms, 72 k-points): 10 s on 16 vCPUs (Intel Xeon).", "HSE06 DFPT permittivity and Born charges with their ground state (4 atoms, 72 k-points, 1,680-point k-mesh for the field's response in a reduced basis, 48-point k-mesh for the exact exchange in that response): 47 min on 32 vCPUs (Intel Xeon).", "Together these used 25 vCPU-hours."]}}